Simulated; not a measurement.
{"material": "amorphous Al₆₃La₃₂Si₅ oxide", "family": "amorphous high-κ oxides", "design": {"base": "Al", "second": "La", "second_percent": 32, "third": "Si", "third_percent": 5, "fourth": null, "fourth_percent": 0, "nitrogen": 0}, "nominal_atomic_percent": {"Al": 24.95, "La": 12.67, "O": 60.4, "Si": 1.98}, "method": "One cell of this glass, which learned potentials quenched from the melt and DFT then relaxed. One cell's values scatter about the glass's. Springs kept the hot anions from pairing. So fast a quench leaves more disorder than a real glass has, and the composition may really crystallise or unmix. VASP then calculated the cells in r²SCAN+rVV10 at one k-point, without spin. A cell counts as relaxed if no force is over 0.15 eV/Å. A learned potential proposes how the ions follow a strain or a field, and directions in which it slides are pinned. That can leave one cell's modulus a fifth too high. The moduli are Voigt's averages, an upper bound. Neighbours are counted within 1.32 times the cation's usual distance to its three nearest anions, and their means are over the cations. The mean bond length averages each kind of bond's median. The formation energy is from the elements' crystals and molecules, whose runs had their own cutoff and k-meshes, with no correction. The electrons' responses are plain r²SCAN's. The spectrum is of independent electrons on a finer mesh, with the empty bands raised by HSE06's shift. Tauc's line is fitted where α is 30,000 to 200,000 per cm, and no gap is given where it ends well below the cells' lowest transitions. The index is at 633 nm, from ε∞ in a finite field, with that spectrum's dispersion.", "check_against_measurements": {"summary": "Against measurements on dense films and bulk glasses of oxides and oxynitrides, this method's mean error, and its root-mean-square error in a change, were: density 1% low and 5% (45 cases); Young's modulus 18% low and 21% (29 cases); index 1% high and 3% (34 cases); dielectric constant κ 3% low and 37% (76 cases); Tauc gap 13% low and 23% (31 cases, and 1 with no value). Over amorphous materials of all sorts, they were 1% high and 2% for 50 bond lengths, and 1% high and 13% for 53 coordination numbers. No formation energy or thermal conductivity was compared.", "properties": {"density": {"bar": "met", "least_change_taken_as_resolved": "12%"}, "Young's modulus": {"bar": "missed, with an error in a change of 21% (23% among films), against a bar of 11% and 64% for predicting no change", "least_change_taken_as_resolved": "26%"}, "refractive index": {"bar": "missed, with an error in a change of 4.1% among films, against a bar of 3.5% and 19% for predicting no change", "least_change_taken_as_resolved": "7%"}, "dielectric constant κ": {"bar": "missed, with an error in a change of 37% (45% among films), against a bar of 15% and 90% for predicting no change", "least_change_taken_as_resolved": "57%"}, "Tauc gap": {"bar": "missed, with an error in a change of 23%, against a bar of 9% and 39% for predicting no change", "least_change_taken_as_resolved": "26%"}, "mean bond length": {"bar": "missed, with an error in a change of 2.7% among films, against a bar of 2% and 22% for predicting no change", "least_change_taken_as_resolved": "4%"}, "mean coordination number": {"bar": "missed, with an error in a change of 13% (15% among films), against a bar of 10% and 69% for predicting no change", "least_change_taken_as_resolved": "17%"}}}, "atoms_in_the_cell": {"Al": 25, "La": 13, "O": 61, "Si": 2}, "density_g_per_cm3": 4.316, "youngs_modulus_gpa": 110.415, "mean_coordination": 5.3, "mean_bond_length_angstrom": 2.123, "formation_energy_ev_per_atom": -3.411, "static_dielectric_constant": 13.276, "refractive_index": 1.797, "tauc_gap_ev": 6.11, "bulk_modulus_gpa": 86.503, "shear_modulus_gpa": 42.887, "electronic_dielectric_constant": 3.166, "hse06_gap_between_levels_at_gamma_ev": 5.384, "failures": [], "structure_from_the_learned_potential": {"cubic_cell_side_angstrom": 11.049, "positions_angstrom": {"Al": [[5.064, 0.591, 10.245], [5.983, 7.252, 1.866], [4.652, 6.037, 5.34], [7.634, 3.55, 6.115], [6.467, 0.749, 5.259], [0.551, 8.437, 0.846], [3.836, 5.074, 0.049], [2.861, 3.732, 4.818], [5.084, 2.433, 7.534], [10.529, 7.216, 3.535], [8.519, 5.631, 8.288], [2.691, 2.203, 9.277], [9.605, 3.553, 0.878], [2.417, 0.047, 0.47], [5.419, 6.138, 8.494], [10.743, 3.28, 9.127], [8.766, 9.025, 1.559], [10.494, 4.655, 6.283], [3.737, 2.528, 0.858], [8.584, 0.408, 7.045], [1.947, 1.641, 3.113], [7.498, 6.178, 4.363], [0.088, 3.981, 3.418], [3.774, 0.696, 5.155], [1.596, 6.92, 5.557]], "La": [[10.464, 0.134, 9.768], [5.875, 10.592, 2.228], [2.276, 5.172, 7.952], [3.987, 8.451, 10.397], [6.358, 3.61, 2.655], [10.148, 8.57, 6.642], [5.37, 8.946, 6.47], [2.891, 9.313, 3.423], [0.579, 1.442, 6.421], [2.794, 5.926, 2.702], [9.331, 1.014, 3.706], [7.564, 2.998, 9.626], [7.711, 8.663, 9.648]], "O": [[6.411, 3.53, 7.363], [3.356, 7.235, 4.814], [5.771, 10.082, 10.49], [5.067, 1.543, 6.039], [0.112, 6.267, 6.445], [4.477, 5.839, 7.048], [3.411, 2.902, 7.837], [2.134, 5.119, 5.574], [5.155, 10.507, 4.705], [10.574, 3.469, 4.989], [0.686, 8.084, 4.532], [3.537, 9.505, 8.268], [1.927, 7.951, 1.857], [9.857, 11.004, 5.838], [0.869, 10.265, 7.769], [0.304, 3.651, 7.434], [5.202, 1.543, 0.728], [6.197, 6.928, 5.33], [6.759, 6.006, 2.766], [5.677, 1.521, 8.927], [2.145, 5.464, 0.568], [7.837, 3.549, 0.856], [3.396, 3.373, 10.401], [0.365, 5.706, 3.325], [8.78, 4.774, 6.736], [9.351, 9.589, 0.008], [7.092, 10.555, 6.442], [0.611, 0.798, 3.789], [8.977, 10.085, 8.251], [0.499, 7.216, 10.62], [2.607, 2.106, 5.352], [3.619, 10.073, 1.146], [8.281, 10.326, 2.586], [7.919, 1.805, 5.84], [9.998, 2.416, 10.627], [6.73, 1.365, 3.575], [1.861, 3.47, 3.299], [1.056, 10.048, 0.207], [7.273, 8.181, 1.077], [5.676, 7.888, 8.62], [4.711, 6.528, 0.838], [3.429, 0.722, 3.407], [1.878, 8.0, 6.982], [9.017, 7.071, 4.425], [5.022, 8.413, 2.762], [6.929, 5.489, 9.061], [4.374, 4.554, 4.372], [4.219, 4.057, 1.575], [2.25, 1.616, 1.305], [8.91, 7.304, 8.128], [3.998, 5.895, 9.541], [10.504, 5.057, 0.823], [9.328, 4.42, 9.23], [0.805, 4.658, 9.684], [9.283, 1.667, 8.171], [10.117, 2.959, 2.438], [10.257, 8.178, 2.053], [2.787, 10.398, 5.948], [3.261, 0.683, 10.048], [7.403, 4.394, 4.61], [1.005, 1.9, 9.055]], "Si": [[0.637, 5.63, 10.966], [2.254, 9.563, 7.301]]}}, "structure_relaxed_by_dft": {"cubic_cell_side_angstrom": 11.056, "positions_angstrom": {"Al": [[5.067, 0.607, 10.26], [5.982, 7.255, 1.862], [4.65, 6.037, 5.347], [7.65, 3.546, 6.099], [6.469, 0.744, 5.267], [0.561, 8.435, 0.839], [3.825, 5.076, 0.047], [2.868, 3.728, 4.839], [5.088, 2.449, 7.537], [10.534, 7.217, 3.525], [8.511, 5.634, 8.273], [2.694, 2.227, 9.285], [9.613, 3.548, 0.877], [2.409, 0.06, 0.461], [5.415, 6.146, 8.506], [10.755, 3.291, 9.127], [8.771, 9.033, 1.571], [10.501, 4.654, 6.279], [3.734, 2.53, 0.876], [8.59, 0.407, 7.047], [1.95, 1.637, 3.118], [7.504, 6.178, 4.363], [0.094, 3.975, 3.421], [3.778, 0.685, 5.169], [1.591, 6.922, 5.542]], "La": [[10.476, 0.137, 9.76], [5.888, 10.598, 2.235], [2.264, 5.207, 7.951], [4.01, 8.468, 10.446], [6.375, 3.612, 2.639], [10.168, 8.573, 6.653], [5.391, 8.941, 6.478], [2.867, 9.32, 3.426], [0.588, 1.441, 6.444], [2.813, 5.915, 2.705], [9.347, 1.005, 3.716], [7.59, 3.002, 9.609], [7.724, 8.679, 9.661]], "O": [[6.417, 3.534, 7.333], [3.355, 7.239, 4.802], [5.793, 10.108, 10.499], [5.067, 1.522, 6.064], [0.111, 6.268, 6.441], [4.468, 5.868, 7.057], [3.419, 2.934, 7.85], [2.141, 5.129, 5.568], [5.167, 10.508, 4.711], [10.592, 3.458, 4.992], [0.684, 8.091, 4.517], [3.526, 9.482, 8.309], [1.934, 7.947, 1.847], [9.874, 11.012, 5.85], [0.871, 10.272, 7.787], [0.302, 3.654, 7.434], [5.202, 1.549, 0.739], [6.201, 6.922, 5.336], [6.744, 6.01, 2.775], [5.677, 1.552, 8.945], [2.141, 5.471, 0.577], [7.844, 3.525, 0.841], [3.392, 3.382, 10.427], [0.365, 5.704, 3.331], [8.787, 4.773, 6.726], [9.329, 9.649, 0.028], [7.098, 10.565, 6.458], [0.616, 0.773, 3.777], [8.988, 10.1, 8.26], [0.495, 7.215, 10.614], [2.612, 2.098, 5.366], [3.615, 10.102, 1.143], [8.285, 10.304, 2.643], [7.932, 1.797, 5.834], [10.01, 2.425, 10.623], [6.722, 1.373, 3.584], [1.864, 3.462, 3.315], [1.047, 10.057, 0.216], [7.276, 8.192, 1.081], [5.696, 7.891, 8.64], [4.715, 6.518, 0.832], [3.431, 0.718, 3.418], [1.869, 8.002, 6.972], [9.019, 7.079, 4.412], [5.0, 8.423, 2.731], [6.926, 5.472, 9.052], [4.383, 4.548, 4.387], [4.22, 4.063, 1.588], [2.241, 1.619, 1.312], [8.879, 7.315, 8.098], [3.988, 5.897, 9.545], [10.499, 5.06, 0.818], [9.344, 4.443, 9.22], [0.819, 4.645, 9.695], [9.288, 1.671, 8.165], [10.125, 2.954, 2.439], [10.268, 8.179, 2.037], [2.8, 10.404, 5.973], [3.265, 0.706, 10.062], [7.426, 4.39, 4.592], [1.009, 1.908, 9.057]], "Si": [[0.635, 5.627, 10.973], [2.259, 9.561, 7.32]]}}, "run_times": ["melt and quench on the learned potential PET-MAD-S 1.6 (with VASP's single points, to correct its pressure), 6 runs (101 atoms): 7,102 to 9,101 s each on 4 vCPUs (AMD EPYC).", "r²SCAN+rVV10 relaxation in VASP, 6 runs (101 atoms): 288 to 830 s each on 16 vCPUs (AMD EPYC, Intel Xeon).", "r²SCAN response to a field in VASP, 4 runs (101 atoms): 1,281 to 3,674 s each on 16 vCPUs (AMD EPYC, Intel Xeon).", "r²SCAN response to a field in VASP (again, by damped steps, as the Born charges had missed their sum rule), 2 runs (101 atoms): 1,384 to 2,342 s each on 16 vCPUs (AMD EPYC, Intel Xeon).", "r²SCAN+rVV10 force constants in VASP, 4 runs (101 atoms): 559 to 1,288 s each on 16 vCPUs (AMD EPYC, Intel Xeon).", "r²SCAN+rVV10 elastic constants in VASP, 6 runs (101 atoms): 1,326 to 1,833 s each on 16 vCPUs (AMD EPYC, Intel Xeon).", "HSE06 levels in VASP, 4 runs (101 atoms): 164 to 417 s each on 16 vCPUs (AMD EPYC, Intel Xeon).", "r²SCAN optical spectrum in VASP, 4 runs (101 atoms): 874 to 1,149 s each on 16 vCPUs (AMD EPYC, Intel Xeon)."]}